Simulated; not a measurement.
{"property": "binding energies and charge levels of a defect pair", "host": "4H-SiC", "formula": "SiC", "space_group": "P6_3mc", "defect": "As on a site of Si next to P on a site of Si", "symbol": "As_Si–P_Si", "method": "The defects' values and the gaps are calculated by DFT, and not measured. The main ones are the hybrid HSE06's, with r²SCAN's beside them where those were obtained. The program is the DFT code, a plane-wave PAW code, at 420 eV, with one mean-value k-point in each supercell. In every functional the cell is held at r²SCAN's lattice, and the host's sites and the distances between them are r²SCAN's. At each charge r²SCAN relaxed many starts in the small cell (sites, bonds made or broken, spins and random moves), and the best of those in the main cell. HSE06 then relaxed the best few at the charges that might be stable, with further starts where a carrier might settle on one atom. In the main cell the lowest states' energies add r²SCAN's change from that k-point to a 2×2×2 mesh. Charged cells have Kumagai and Oba's correction (Phys. Rev. B 89, 195205), by our own code, with the static permittivity. Band edges are the perfect crystal's in the same functional, a hybrid's from a coarse mesh plus r²SCAN's change to a fine one, and they aren't shifted to the measured gap. As a check of the size, r²SCAN's lowest structures were relaxed again in the large cell. There is no spin–orbit coupling, dispersion term or vibrational energy. Each run's spin is collinear and fixed. Open shells with no net spin were tried only on dangling bonds in a covalent crystal, or where some moments had turned over by themselves. Holes on separate anions were mostly tried only with parallel spins, so their net spin is undecided.", "known_error": "Against 60 measured levels of pairs, most of them in Si and none a deep one in an oxide, this method's HSE06 missed by 0.09 eV on average and by at most 0.42, so close levels or spins may be in the wrong order, and 14 of the 60 came out metastable or at or beyond a band's edge. Against 18 measured binding energies HSE06 missed by 0.21 eV on average and by at most 0.74, nearly always binding too strongly. Other functionals' values weren't checked against measurements. Levels in wide-gap oxides and nitrides are probably less sure, since they move with the share of exact exchange. The large cell moved about 95% of r²SCAN's levels and bindings by 0.09 eV or less, though it tends to move a layered host's further. Searching 61 defects again, with three times the random moves, found a lower state in HSE06 for 5 of them, by 0.2 to 0.5 eV, and at 7 of 183 stable charges.", "definitions": "The two parts are nearest neighbours of their kinds of site, and an interstitial lies beside its partner or on an atom beside it. A binding energy is the separate parts' energy less the pair's, so it's positive where they attract. At a fixed charge the parts share it in the cheapest way that their counted states allow, which may leave a hole (h⁺) or an electron (e⁻) to the crystal. At a given Fermi level each has its own stable charge, and electrons come and go at that level. A neutral defect is the lowest of its neutral state and its charged ones with their carriers given to the crystal, at the band's edge or self-trapped. Each charge has the lowest sites, shape and spin that were found for it, so a level may join states on unlike sites. Levels are thermodynamic. Stable charges, structures and unlabelled values are HSE06's. A level at or just beyond an edge is of a localised state, and may lie inside the real gap, above all where HSE06's is too narrow. Another functional's values are for the same charges, from its own valence band, and may lie outside its own gap. They're left out where no such state was obtained in it, or its lowest isn't counted. A state isn't counted if a carrier has over 30% of its weight spread on the far half of the atoms, so shallow, hydrogen-like levels are missing, and such a donor or acceptor shows as charged across the gap. Nor is one in which the host breaks down at an extreme charge, by joining its anions with more holes than the parts bring or by further atoms leaving their sites, though most that have a milder charge's shape do count, as do most pairs with v_O at +2. Such states weren't searched in full. A state's energy is its cell's less the perfect cell's, with its electrons exchanged at the valence band's top and no reservoir for its atoms. Its nearest atoms are in Å from its middle. An atom's moment is the spin in its share of the cell, which can be a neighbour's dangling bond's. A small v is a vacancy.", "notes_with_values_in_HSE06_unless_they_name_another_method": [], "band_gap_eV": {"HSE06": 3.14, "r2SCAN": 2.6}, "binding_energies": {"at_fixed_charge": [{"reaction": "As_Si(+1) + P_Si(+1) → As_Si–P_Si(+2)", "binding_eV": {"HSE06": -0.46, "r2SCAN": -0.45, "r2SCAN_in_the_large_cell": -0.45}}, {"reaction": "As_Si(+1) + P_Si(+1) + 2 e⁻ → As_Si–P_Si(0)", "binding_eV": {"HSE06": 0.19}}], "by_fermi_level_in_HSE06": [{"fermi_level": "the valence band's top", "reaction": "As_Si(+1) + P_Si(+1) → As_Si–P_Si(+2)", "binding_eV": {"HSE06": -0.46}}, {"fermi_level": "mid-gap", "reaction": "As_Si(+1) + P_Si(+1) → As_Si–P_Si(+2)", "binding_eV": {"HSE06": -0.46}}, {"fermi_level": "the conduction band's bottom", "reaction": "As_Si(+1) + P_Si(+1) + 2 e⁻ → As_Si–P_Si(0)", "binding_eV": {"HSE06": 0.19}}], "between_neutral_defects_in_HSE06": {"binding_eV": {"HSE06": 0.19}, "with_their_carriers_in_the_crystal": ["As_Si(+1)", "P_Si(+1)"]}}, "stable_charges_in_HSE06": [2, 0], "charge_transition_levels": [{"transition": "(+2/0)", "above_valence_band_eV": {"HSE06": 2.81, "r2SCAN": 2.36, "r2SCAN_in_the_large_cell": 2.32}, "below_conduction_band_in_HSE06_eV": 0.33}], "levels_of_metastable_charges_between": [{"transition": "(+2/+1)", "above_valence_band_eV": {"HSE06": 2.82, "r2SCAN": 2.32, "r2SCAN_in_the_large_cell": 2.3}, "below_conduction_band_in_HSE06_eV": 0.32}, {"transition": "(+1/0)", "above_valence_band_eV": {"HSE06": 2.81, "r2SCAN": 2.39, "r2SCAN_in_the_large_cell": 2.35}, "below_conduction_band_in_HSE06_eV": 0.33}], "parts_alone": {"As_Si": {"stable_charges_in_HSE06": [1], "charge_transition_levels": []}, "P_Si": {"stable_charges_in_HSE06": [1], "charge_transition_levels": []}}, "states": [{"method": "HSE06, with r²SCAN's change to the finer mesh in its energy", "charge": 2, "stable_for_fermi_levels_eV": [0.0, 2.81], "net_spin_μB": 0, "structure": "One P lies on a 4-fold site of Si, with 4 C at 1.80 to 1.84 Å. One As lies on a 4-fold site of Si, with 4 C at 1.91 to 1.95 Å. Those two atoms are 3.10 Å apart.", "energy_eV": {"HSE06": -4340.35}, "of_which_Kumagai_Oba_correction_eV": 0.814, "nearest_atoms": ["P -1.55 0.00 0.00", "As 1.55 0.00 0.00", "C -3.01 -0.87 -0.61", "C -1.53 1.70 -0.61", "C -1.53 -0.01 1.81", "C -0.07 -0.89 -0.63", "C 1.55 1.80 -0.64", "C 3.10 -0.92 -0.65", "C 1.55 -0.01 1.92"], "next_state_found": {"method": "HSE06, with r²SCAN's change to the finer mesh in its energy", "higher_by_eV": {"HSE06": 0.06}, "net_spin_μB": 0, "structure": "One P lies on a 4-fold site of Si, with 4 C at 1.81 to 1.84 Å. One As lies on a 4-fold site of Si, with 4 C at 1.91 to 1.95 Å. Those two atoms are 3.10 Å apart."}}, {"method": "HSE06", "charge": 1, "stable_for_fermi_levels_eV": null, "net_spin_μB": 1, "structure": "One As lies on a 4-fold site of Si, with 4 C at 1.92 to 1.96 Å. One P lies on a 4-fold site of Si, with 4 C at 1.80 to 1.84 Å. Those two atoms are 3.13 Å apart. No atom near it has a moment of 0.1 μB.", "energy_eV": {"HSE06": -4337.534}, "of_which_Kumagai_Oba_correction_eV": 0.268}, {"method": "HSE06, with r²SCAN's change to the finer mesh in its energy", "charge": 0, "stable_for_fermi_levels_eV": [2.81, 3.14], "net_spin_μB": 0, "structure": "One As lies on a 4-fold site of Si, with 4 C at 1.96 to 2.53 Å. One P lies on a 4-fold site of Si, with 4 C at 1.67 to 1.92 Å. Those two atoms are 3.26 Å apart.", "energy_eV": {"HSE06": -4334.724}, "of_which_Kumagai_Oba_correction_eV": 0, "nearest_atoms": ["As 0.84 -0.48 1.31", "P -0.84 0.48 -1.31", "C -1.17 0.67 0.31", "C -0.71 2.17 -1.96", "C -2.24 -0.47 -1.96", "C 0.75 -0.44 -1.87", "C 0.90 -0.52 3.27", "C 0.86 -2.32 0.61", "C 2.45 0.41 0.61"], "next_state_found": {"method": "HSE06", "higher_by_eV": {"HSE06": 0.35}, "net_spin_μB": 0, "structure": "One As lies 0.60 Å from a 4-fold site of Si, with 3 C at 1.90 to 1.91 Å and 3 Si at 2.60 to 2.62 Å. One P lies on a 4-fold site of Si, with 4 C at 1.73 to 1.85 Å. Those two atoms are 3.59 Å apart."}}, {"method": "HSE06, with r²SCAN's change to the finer mesh in its energy", "charge": -2, "stable_for_fermi_levels_eV": null, "net_spin_μB": 0, "structure": "One As lies 0.49 Å from a 4-fold site of Si, with 3 C at 1.97 to 1.98 Å. One P lies on a 4-fold site of Si, with 4 C at 1.71 to 1.88 Å. Those two atoms are 3.53 Å apart.", "energy_eV": {"HSE06": -4327.29}, "of_which_Kumagai_Oba_correction_eV": 0.391}], "search": {"charges_tried": [-2, -1, 0, 1, 2, 3, 4], "r2SCAN_relaxations_in_the_small_cell": 344, "r2SCAN_relaxations_in_the_main_cell": 31, "HSE06_relaxations": 12}, "host_crystal": {"lattice": "relaxed in r²SCAN", "primitive_cell_Å": ["3.0775 0.0000 0.0000", "-1.5388 2.6652 0.0000", "0.0000 0.0000 10.0765"], "atoms_Å": ["Si 0.0000 0.0000 10.0762", "Si 0.0000 0.0000 5.0380", "Si 0.0000 1.7768 2.5194", "Si 1.5388 0.8884 7.5577", "C 0.0000 0.0000 1.8885", "C 0.0000 0.0000 6.9268", "C 0.0000 1.7768 4.4143", "C 1.5388 0.8884 9.4526"], "static_permittivity_in_r2SCAN_xx_yy_zz": [9.7, 9.7, 10.4], "supercells": {"small": {"atoms": 96, "nearest_image_Å": 10.7}, "main": {"atoms": 160, "nearest_image_Å": 12.3, "matrix": [[0, 4, 0], [2, -1, -1], [-5, -2, 0]], "k_point": [0.188, 0.145, 0.25]}, "large": {"atoms": 320, "nearest_image_Å": 15.9}}}, "run_times": ["search of many r²SCAN relaxations, four at a time, in the small cell, 11 runs (96 atoms): 391 to 1,552 s each on 16 vCPUs (AMD EPYC, Intel Xeon).", "r²SCAN relaxation, in the main cell, 32 runs: 28 to 104 s each on 8 vCPUs (AMD EPYC, Intel Xeon).", "HSE06 band edges, in the primitive cell (8 atoms): 8 s on 32 vCPUs (AMD EPYC).", "r²SCAN band edges, in the primitive cell, 2 runs (8 atoms): 6 to 10 s each on 32 vCPUs (AMD EPYC).", "HSE06 relaxation, in the main cell, 13 runs: 5 to 11 s each on one H100.", "r²SCAN single point, in the main cell on 2×2×2 k-points, 18 runs: 26 to 105 s each on 16 vCPUs (AMD EPYC).", "r²SCAN single point, in the main cell, 8 runs: 19 to 46 s each on 8 vCPUs (AMD EPYC).", "r²SCAN relaxation, in the large cell: 31 s on 32 vCPUs (AMD EPYC).", "r²SCAN relaxation, in the large cell, 3 runs: 5 to 7 s each on one H100."]}